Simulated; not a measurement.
{"formula": "In4Se3", "space_group": "Pnnm", "property": "point defect", "of": {"defect": "Se vacancy", "site": ["Se", "4g", 0.3432, 0.4241, 0]}, "method": {"name": "r²SCAN+rVV10 supercell at one k-point, searched from several starting structures in PBEsol, corrected for its size, and set against HSE06's band edges", "program": "VASP 6.6.1, with our DFT code for the band edges and the permittivity, and pydefect 0.10.1 for the correction", "known_error": "Seven anion vacancies' levels were 0.6 eV from measured ones on average; formation energies were 0.5 eV off for Schottky and Frenkel pairs, nearly all in halides, and a like calculation of neutral oxygen vacancies was 0.8 eV off."}, "caution": "Some of these results are doubtful; see the notes after them.", "structure": {"cell": {"a": 12.369, "b": 15.302, "c": 4.099}, "sites": [["In", "4g", 0.0251, 0.1865, 0], ["In", "4g", 0.1048, 0.4253, 0], ["In", "4g", 0.1434, 0.0327, 0], ["In", "4g", 0.1607, 0.7099, 0], ["Se", "4g", 0.3432, 0.4241, 0], ["Se", "4g", 0.3484, 0.0957, 0], ["Se", "4g", 0.3609, 0.7704, 0]], "relaxed_in": "r²SCAN+rVV10", "starting_structure": "a calculated one from the Materials Project"}, "values": {"host_band_gap_eV": 0.6, "stable_charges": [2, 0], "further_charges_may_be_stable": true, "transition_levels": [{"charges": "+2/0", "above_valence_band_eV": 0.0, "below_conduction_band_eV": 0.6}], "formation_energy_with_fermi_level_at_valence_band_top_eV": {"+2": 0.92, "0": 0.92, "-1": 1.83, "-2": 2.74}, "formation_energy_with_fermi_level_in_mid_gap_eV": 0.92, "growth_for_these_energies": {"favours_the_defect": "most", "chemical_potentials_from_elements_at_0_K_eV": {"Se": -1.31}, "in_equilibrium_with": ["the phases into which the crystal would decompose, in its place", "elemental In", "solid InSe from the Materials Project"]}}, "ground_state": {"method": "r²SCAN+rVV10", "program": "our DFT code", "energy_above_hull_meV_per_atom": 9, "magnetic_order": "none"}, "notes_on_the_results": {"notes": ["Charges from +2 to −2 were calculated, in a supercell of 84 atoms whose images lie 12.3 Å apart. There, at one mean-value k-point, away from Γ, VASP relaxed 17 defect structures with PBEsol, and then, with r²SCAN+rVV10, the best at each charge that the defect held. A relaxation stops, often at its first step in the second functional, once it is predicted to gain under 4 meV more in the first or 8 meV in the second, and that gain is counted. One that runs out of steps may have up to 50 meV left. The size correction (after Kumagai and Oba) uses a static permittivity of 22 to 31 by axis, from our DFT code's perturbation theory with r²SCAN. That functional gives this crystal a direct gap of only 0.44 eV, so the permittivity is a rough one, from a coarse k-mesh that avoids the points of high symmetry. Of three sites it is on the one that is lowest at a charge of 0, by 0.06 and 0.15 eV in PBEsol. Its other charges were started only there, and on another site its levels may differ.", "Aligned by the mean electrostatic potential, HSE06's valence-band top lies 0.11 eV below r²SCAN+rVV10's, and its conduction-band bottom 0.08 eV above r²SCAN+rVV10's, whose gap is 0.40 eV with the supercell's settings. Unless it is said below, a deep level stays put while those edges move, so its depth changes by that edge's shift.", "The level (+2/0) takes more than one electron at once, and there the charge +1 lies at most 0.00 eV higher (which is what a free hole adds to the charge of 0), so the size of any negative U isn't known. No negative state was found to be stable in the gap (though the crossing (0/−1) lies only 0.32 eV inside the conduction band).", "At a charge of 0, its 3 nearest In (at first 2.64 to 2.95 Å away) move by up to 0.5 Å outwards and 0.5 Å inwards. At a charge of +2, its 3 nearest In (at first 2.64 to 2.95 Å away) move about 0.5 Å outwards.", "At a charge of −2 it or the atoms near it can rearrange, but the best such structure that was found misses being stable by 0.64 eV where it comes nearest: its 3 nearest In (at first 2.64 to 2.95 Å away) move by 0.2 to 0.7 Å inwards.", "These energies put the crystal 9 meV per atom above its competing phases of other formulas, which is within the functional's error, so it is taken as level with them, which narrows the chemical potentials' range or fixes them.", "That near the valence-band top, and at so high a charge, (+2/0) may not lie in the gap at all, given the error of the correction for the cell's size.", "A separate search, for the crystal's doping limits, found this defect lower, with a formation energy at the valence-band top of 0.65 eV at a charge of +2, though perhaps on another site. So a stable charge or a level may be missing or wrong here.", "At a charge of −1, where it isn't stable, the last carriers may be the band's own, which only so small a cell holds near the defect. The level (+2/0) lies inside r²SCAN's own valence band, and would leave the gap if it moved with that edge to HSE06's.", "The remaining notes are on the crystal's structure and ground state.", "In r²SCAN+rVV10, a gap as narrow as this crystal's is often half the real one, or less."]}, "run_times": {"this_property": ["Our DFT code, r²SCAN single point (28 atoms, 12 k-points): 23 s on 4 vCPUs (AMD EPYC).", "Our DFT code, r²SCAN single point (28 atoms, 60 k-points): 19 s on 16 vCPUs (AMD EPYC).", "Our DFT code, r²SCAN single point with band energies, 4 runs (28 atoms, 32 k-points): from 16 s (bands at 7 k-points) to 42 s (bands at 70 k-points) on 16 vCPUs (AMD EPYC), summing to 95 s.", "Our DFT code, r²SCAN single point with band energies (28 atoms, 24 k-points, bands at 4 k-points): 49 s on 4 vCPUs (Intel Xeon Platinum 8488C).", "Our DFT code, HSE06 single point with band energies (28 atoms, 12 k-points, bands at 3 k-points): 3.5 min on 32 vCPUs (Intel Xeon).", "Our DFT code, r²SCAN DFPT permittivity and Born charges with their ground state (28 atoms, 12 k-points): 12 min on 16 vCPUs (AMD EPYC).", "Our DFT code, r²SCAN DFPT Γ-point phonons with their ground state (28 atoms, 12 k-points): 4.1 min on one H100 GPU.", "pydefect, finite-size charge corrections, 15 runs: 2 to 3 s each on 4 vCPUs, summing to 34 s.", "Its runs, timed or not, include those on the perfect crystal, and any on an element, but not those behind its hull of competing phases."]}}